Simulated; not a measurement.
{"formula": "TiFeRhSn", "space_group": "F-43m", "property": "magnetic ground state among collinear orders", "method": {"name": "r²SCAN", "program": "dft", "known_error": "On metals of V to Ni other than oxides and halides in our tests, it told rightly whether a magnet has a net moment or is an antiferromagnet in 82 of 96, made strong magnets' net moments 14% too large on average, and gave moments to 13 of 22 that have no magnetic order. Its competing phases and elements may have used any of our builds. Put on one zero, their energies agreed within 0.13 meV per atom in nine of ten, but about one magnetic run in fifty ended in another state."}, "notes": ["The moments are spins alone, and a site's is that within a sphere whose radius is about 0.4 of its atom's shortest bond.", "The values with spin–orbit coupling rest on a further run, with no atom moved and the spins started along c. All the others leave it out.", "r²SCAN puts the magnetic metals Cr, Fe and Co too low in energy beside many of their compounds, so one that has been made can seem unstable, most of all where that element is among its competing phases. r²SCAN puts grey tin, the reference for Sn, about 0.1 eV per atom too far below white tin, the metal (against the real difference in Mehl et al., arXiv:2010.07168). So a metal's formation energy can be about 0.1 eV too high for each Sn atom, as our fit to measured intermetallics also finds, with a wide scatter. That changes its energy above the hull only where elemental Sn is a competing phase.", "Plain r²SCAN's moments in the antiferromagnetic metals that we tested were about right where the measured ones are large, but 1 to 2 μB too high where those are about 2 μB or less. Plain r²SCAN also gives moments, small or large, to many metals that have no magnetic order."], "caution": "Some of these results are doubtful; see the notes after them.", "structure": {"cell": {"a": 6.221}, "sites": [["Ti", "4a", 0, 0, 0], ["Fe", "4c", 0.25, 0.25, 0.25], ["Rh", "4d", 0.75, 0.75, 0.75], ["Sn", "4b", 0.5, 0.5, 0.5]], "relaxed_in": "r²SCAN", "starting_structure": "a calculated one from the Open Quantum Materials Database"}, "values": {"magnetic_order": "antiferromagnetic", "kind_of_order_is_decided_in_this_method": true, "net_moment_μB_per_formula_unit": 0.0, "site_moments_μB": {"Fe": [2.2, -2.2], "Rh": [0.13, -0.13]}, "with_spin_orbit": {"sizes_of_spin_moments_μB": {"Fe": 2.2}}, "without_it_on_the_same_k_points": {"sizes_of_spin_moments_μB": {"Fe": 2.2}}, "list_of_orders": [{"order": "the ground state's order (spins opposed in 2/3 of the Fe–Fe pairs at 4.40 Å and none at 6.22 Å)", "energy_meV_per_magnetic_atom": -130}, {"order": "spins opposed in 2/3 of the Fe–Fe pairs at 4.40 Å and 1/3 at 6.22 Å", "energy_meV_per_magnetic_atom": -90}, {"order": "parallel spins on Fe with Ti opposed", "energy_meV_per_magnetic_atom": 0}, {"order": "spins opposed in half of the Fe–Fe pairs at 4.40 Å and all at 6.22 Å", "energy_meV_per_magnetic_atom": 18.0}]}, "ground_state": {"method": "r²SCAN", "program": "dft", "energy_above_hull_meV_per_atom": 45}, "notes_on_the_results": {"notes": ["By their coarse meshes of k-points, the list's energies can be several meV off.", "Spins are opposed in 2/3 of the Fe–Fe pairs at 4.40 Å and in none at 6.22 Å. The spins form alternating (100) layers, 3.1 Å apart.", "This is the lowest state found from nine collinear starts. The list's distances and energies, per Fe, are from rougher runs with fewer k-points, on the structure relaxed from parallel spins. With the two compared states relaxed and with the full k-points, this state lies 129 meV per Fe below the state whose large Fe spins are parallel. The list leaves out the state without moments, which lies at +549.", "In its magnetic order, a distortion strains the crystal by up to 0.4%, which is averaged out in the structure that is given."]}}